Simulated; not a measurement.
{"formula": "Y6As3TeS2", "space_group": "C2/m", "property": "Bader charges", "method": {"name": "r²SCAN, with Bader's analysis of the density", "program": "our DFT code", "known_error": "In our tests on over 100 crystals, our DFT code's and VASP's mean charges of an element differed by 0.01 e in the median, and by about 0.3 e at most, in perchlorates, where our DFT code's match a calculation with all the electrons."}, "notes": ["Sites are numbered by element in the order of the structure's list, and are given only where an element's atoms differ by 0.05 e or more.", "A Bader charge is not an oxidation state: in a salt it's usually smaller, and in an alloy it also counts how the atoms share the space.", "Our own script averages the atoms' charges, and gives any maximum of the density on a bond between two like atoms of a non-metal or metalloid to those atoms.", "Electrons between the atoms, as in an electride, count as an atom's unless the density has a maximum there.", "The values leave out spin–orbit coupling."], "values": {"mean_charges_e": {"Y": 1.77, "As": -1.97, "Te": -1.46, "S": -1.62}, "charges_of_unlike_sites_e": {"Y1": 1.79, "Y2": 1.78, "Y3": 1.73}, "mean_basin_volumes_Å3": {"Y": 15.9, "As": 33.1, "Te": 37.6, "S": 29.9}}, "structure": {"cell": {"a": 17.846, "b": 4.091, "c": 8.218, "beta": 103.29}, "sites": [["Y", "4i", 0.1671, 0, 0.0845], ["Y", "4i", 0.1752, 0, 0.5874], ["Y", "4i", 0.4983, 0, 0.2283], ["As", "2a", 0, 0, 0], ["As", "4i", 0.3361, 0, 0.6681], ["Te", "2c", 0, 0, 0.5], ["S", "4i", 0.3313, 0, 0.1642]], "relaxed_in": "r²SCAN", "starting_structure": "a calculated one from the Alexandria database"}, "ground_state": {"method": "r²SCAN", "program": "our DFT code", "energy_above_hull_meV_per_atom": 38, "magnetic_order": "none"}, "run_times": {"this_property": ["Our DFT code, r²SCAN single point with Bader charges (12 atoms, 288 k-points): 16 s on 16 vCPUs (AMD EPYC)."]}}